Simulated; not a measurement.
{"guest": "Br", "face": "Pd(111)", "about": "Br in place of Pd, from the face inwards. That bears on whether it gathers at the face of a growing film of Pd, or is buried in it.", "method": "Plane-wave PAW DFT in VASP 6.6.1, with its usual datasets at 450 eV. rev-vdW-DF2 made the structures, from the proposals of the learned potential PET-MAD. RPBE, BEEF-vdW and r²SCAN+rVV10 are single points on those, with all lengths scaled to each one's own lattice. The face is an ideal one, in a small cell with no other defect, and energies are electronic unless they say otherwise. The slab is Pd54, 11.3 Å thick with its lowest 18 atoms held, in a cell of 0.60 nm² by 24.8 Å. Its k-mesh is 3×3 for structures and 4×4 shifted for energies, which are extrapolated from a Gaussian smearing of 0.2 eV, and have a dipole correction. The slab's runs have no spin, and each state was tested for a magnet from one start in rev-vdW-DF2. Against rev-vdW-DF2's, lengths are +1.8% in RPBE, +1.8% in BEEF-vdW, -0.3% in r²SCAN+rVV10. The guest is counted from HBr less ½ H2, in the gas, and the atom that it replaces from solid Pd.", "search": "One Pd atom was replaced in each of 3 of its planes. At each site, PET-MAD relaxed 32 starts up to 1.5 Å off the site, and DFT the lowest one or two that stayed within 2.4 Å of it and left the other atoms on theirs. Any structure in which whole planes of the film had slid was set aside, even if lower, since these values are for the unfaulted film. The guest may be lower between the atoms, on top of the face, or where a neighbour has filled the site, none of which is sought here, and nor is any barrier.", "known_errors": ["Our check against measurements, mostly quoted ones, had only lone atoms in pure metals, with no halogen and only two on a lattice site. It added the interstitials' zero-point energies. For the deepest H's energy against the enthalpy of solution in the bulk, in 14 cases (H), rev-vdW-DF2 was off by a mean 0.11 eV (24% of their mean size), and by 21% in the changes between them, which met our mark. The first figure is 42% in RPBE, 52% in BEEF-vdW and 23% in r²SCAN+rVV10. For the face's state against the deepest, beside the enthalpy of segregation, in 15 cases (C, S, Si and H), rev-vdW-DF2 was off by a mean 0.29 eV (23% of their mean size), and by 56% in the changes between them, which missed our mark. The first figure is 25% in RPBE, 25% in BEEF-vdW and 30% in r²SCAN+rVV10. Those on a lattice site were off by 0.70 eV (50%) and 0.75 eV (79%), against measurements that we had marked beforehand as weak.", "In random samples, the differences between a case's states and tops moved by a mean 0.01 eV (1% of their mean size) and at most 0.10 eV, in 174 cases, with two more k-points each way in rev-vdW-DF2. Lone atoms' formation energies then moved by a mean 0.01 eV (1% of their mean size) and at most 0.14 eV, in 171 cases. The Bader charges' grid wasn't tested.", "Our DFT code, a second code with its own datasets, differed on the energies between states and tops by a mean 0.02 eV (1% of their mean size) and at most 0.14 eV, in 122 cases, and in r²SCAN+rVV10 by a mean 0.02 eV (1% of their mean size) and at most 0.15 eV, in 122 cases. It didn't repeat the formation energies.", "On lattice sites, a larger slab moved those differences in rev-vdW-DF2 by a mean 0.11 eV (13% of their mean size) and at most 0.53 eV, in 18 cases, and the formation energies by a mean 0.09 eV (5% of their mean size) and at most 0.59 eV, in 20 cases.", "Between the atoms, a larger slab moved those differences in rev-vdW-DF2 by a mean 0.08 eV (4% of their mean size) and at most 0.37 eV, in 9 cases, and the formation energies by a mean 0.05 eV (4% of their mean size) and at most 0.20 eV, in 9 cases.", "With three times the starts, on the same potential, 1 of 119 states and 1 of 15 tops were new or over 0.05 eV lower."], "sites": [{"site_under_the_outermost_atoms_Å": 0.0, "the_guest_lies": "beside or over the vacancy, rather than in it", "formation_energy_eV": {"rev-vdW-DF2": -0.63, "RPBE": -0.11, "BEEF-vdW": -0.5, "r²SCAN+rVV10": -0.73, "range": "0.62 eV, 126% of their mean size", "signs": "agree"}, "energy_over_that_at_4.5_Å_eV": {"rev-vdW-DF2": -2.04, "RPBE": -2.07, "BEEF-vdW": -1.96, "r²SCAN+rVV10": -2.34, "range": "0.38 eV, 18% of their mean size", "signs": "agree"}, "in_rev-vdW-DF2": {"move_off_the_site_Å": 1.3, "height_over_the_clean_face's_outermost_atoms_Å": 1.13, "nearest_neighbours_Å": {"Pd": [2.5, 2.64, 2.73]}, "bader_charge_e": -0.22, "largest_move_of_a_film_atom_Å": 0.11, "it_and_its_neighbours_Å": "Br 0.00 0.00 1.13; Pd 1.18 1.90 0.01; Pd -1.65 1.75 0.03; Pd 2.42 -0.59 0.03"}}, {"site_under_the_outermost_atoms_Å": 2.3, "the_guest_lies": "in the site", "formation_energy_eV": {"rev-vdW-DF2": 1.38, "RPBE": 1.96, "BEEF-vdW": 1.46, "r²SCAN+rVV10": 1.58, "range": "0.58 eV, 36% of their mean size", "signs": "agree"}, "energy_over_that_at_4.5_Å_eV": {"rev-vdW-DF2": -0.02, "RPBE": -0.01, "BEEF-vdW": 0.01, "r²SCAN+rVV10": -0.02, "range": "0.03 eV, of values near zero", "signs": "too near zero to tell"}, "in_rev-vdW-DF2": {"move_off_the_site_Å": 0.22, "height_over_the_clean_face's_outermost_atoms_Å": -2.04, "nearest_neighbours_Å": {"Pd": [2.69, 2.69, 2.69, 2.79, 2.8, 2.8, 2.8, 2.8, 2.81, 2.95, 2.95, 2.95]}, "bader_charge_e": -0.04, "largest_move_of_a_film_atom_Å": 0.11, "it_and_its_neighbours_Å": "Br 0.00 0.00 -2.04; Pd 1.41 -0.81 0.10; Pd -1.41 -0.81 0.11; Pd 0.00 1.63 0.10; Pd -1.40 -2.41 -2.24; Pd 1.40 -2.41 -2.24; Pd -2.79 0.00 -2.24; Pd 2.79 0.00 -2.24; Pd -1.39 2.42 -2.24; Pd 1.40 2.43 -2.24; Pd 1.39 0.81 -4.51; Pd 0.00 -1.60 -4.51; Pd -1.39 0.81 -4.51"}}, {"site_under_the_outermost_atoms_Å": 4.5, "the_guest_lies": "in the site", "formation_energy_eV": {"rev-vdW-DF2": 1.41, "RPBE": 1.97, "BEEF-vdW": 1.46, "r²SCAN+rVV10": 1.6, "range": "0.56 eV, 35% of their mean size", "signs": "agree"}, "in_rev-vdW-DF2": {"move_off_the_site_Å": 0.09, "height_over_the_clean_face's_outermost_atoms_Å": -4.42, "nearest_neighbours_Å": {"Pd": [2.76, 2.77, 2.78, 2.79, 2.79, 2.79, 2.79, 2.8, 2.8, 2.84, 2.85, 2.85]}, "bader_charge_e": -0.06, "largest_move_of_a_film_atom_Å": 0.09, "it_and_its_neighbours_Å": "Br 0.00 0.00 -4.42; Pd 0.00 1.61 -2.18; Pd 1.40 -0.82 -2.18; Pd -1.41 -0.82 -2.18; Pd 1.40 2.41 -4.48; Pd -1.40 2.41 -4.48; Pd 2.79 -0.01 -4.48; Pd -2.79 -0.01 -4.48; Pd 1.39 -2.42 -4.48; Pd -1.40 -2.42 -4.48; Pd 1.39 0.79 -6.77; Pd -1.40 0.79 -6.77; Pd 0.00 -1.62 -6.77"}}], "run_times": ["rev-vdW-DF2 single points on a crystal at several volumes in VASP (1 atoms): 374 s on 16 vCPUs (AMD EPYC).", "RPBE single points on a crystal at several volumes in VASP (1 atoms): 25 s on 16 vCPUs (AMD EPYC).", "BEEF-vdW single points on a crystal at several volumes in VASP (1 atoms): 225 s on 16 vCPUs (Intel Xeon).", "r²SCAN+rVV10 single points on a crystal at several volumes in VASP (1 atoms): 84 s on 16 vCPUs (AMD EPYC).", "a search with the learned potential PET-MAD, 4 runs (54 atoms): 36 to 63 s each on 16 vCPUs (AMD EPYC).", "rev-vdW-DF2 relaxation of a slab in VASP, with the learned potential PET-MAD choosing the steps, 5 runs (54 atoms): 638 to 1,324 s each on 16 vCPUs (AMD EPYC).", "rev-vdW-DF2 single point on a slab in VASP, with Bader's charges by critic2, 4 runs (54 atoms): 488 to 862 s each on 16 vCPUs (AMD EPYC).", "RPBE, BEEF-vdW and r²SCAN+rVV10 single points on a slab in VASP, 4 runs (54 atoms): 1,892 to 4,249 s each on 16 vCPUs (AMD EPYC).", "rev-vdW-DF2 test for spin in VASP, 4 runs (54 atoms): 1,255 to 2,286 s each on 16 vCPUs (AMD EPYC).", "rev-vdW-DF2 relaxation of a molecule, and its single points in four functionals, in VASP, 2 runs (2 atoms): 132 to 145 s each on 16 vCPUs (AMD EPYC)."]}